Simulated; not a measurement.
{"formula": "Al", "space_group": "Fm-3m", "property": "relaxed structure and ground state", "method": {"name": "LDA", "program": "dft", "in_general": "The crystal is relaxed with density functional theory in a plane-wave PAW code, using LDA, the local density approximation, with spin. DFT starts from a learned potential's guess (PET-MAD or PET-OMat) where that lies near the starting structure, and from the starting structure too where the guess goes far. A few collinear magnetic orders are tried wherever a moment survives, and the relaxation keeps the starting symmetry unless such an order lowers it. All this is at 0 K, for perfectly ordered crystals, without zero-point energy, spin–orbit coupling, a Hubbard U or long-range dispersion forces."}, "values": {"volume_Å3_per_atom": 15.79, "density_g_per_cm3": 2.84, "formation_energy_eV_per_atom": 0.0, "band_gap_eV": 0.0, "magnetic_order": "none"}, "structure": {"cell": {"a": 3.982}, "sites": [["Al", "4a", 0, 0, 0]], "relaxed_in": "LDA", "starting_structure": "a measured one from the Crystallography Open Database", "before_relaxation": {"space_group": "Fm-3m", "cell": {"a": 4.05}, "sites": [["Al", "4a", 0, 0, 0]]}}, "measured": ["Measured at 298 K: a = 4.050 Å (Straumanis, Journal of Applied Physics, 1949; COD 9012002). The relaxed volume is 5.0% smaller."], "notes_on_the_results": {"notes": ["Relaxed Al: space group Fm-3m, 1 atom in the primitive cell, 15.79 Å³ per atom, 2.84 g/cm³", "Neighbours: Al has 12 Al at 2.82 Å [cuboctahedron].", "Formation energy: 0.000 eV per atom, from fcc Al (space group Fm-3m).", "Magnetism: no moments survive from a start with parallel spins.", "Band gap (LDA): none, so it is a metal. The density of states at the Fermi level, averaged over about 0.1 eV, is 0.39 per eV per atom."]}, "run_times": {"this_calculation": ["LDA single point (1 atom, 8×8×8 k-mesh, spin-polarised): 1 s on 4 vCPUs (AMD EPYC).", "LDA relaxation, 2 runs (1 atom): 2 s (18×18×18 k-mesh, 4 steps) and 2 s (24×24×24 k-mesh, 3 steps) on 4 vCPUs (AMD EPYC).", "LDA single point with band energies (1 atom, 14×14×14 k-mesh, bands at 376 k-points): 1 s on 4 vCPUs (AMD EPYC).", "Together these used 24 vCPU-seconds."]}}